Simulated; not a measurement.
{"formula": "WNi9Ge2", "space_group": "P4/mmm", "property": "orbital make-up of the electronic states", "method": {"name": "r²SCAN, with Löwdin's projections of the states", "program": "our DFT code", "known_error": "In our tests on 61 crystals, our DFT code and VASP agreed within 0.05 eV on a centre and 1 point on a share nine times in ten, but another choice of orbitals often changes a share by 10 to 60% of itself, and typically moves a centre by 0.1 eV, or by 0.3 for an early metal's d and 0.7 for a metal's p."}, "notes": ["Our DFT code projects the states on free atoms' orbitals, made orthogonal by Löwdin's method, and our own script averages over energy, so counts and shares are approximate.", "A shell's centre is the mean energy of the middle 80% of its filled states, over all its element's atoms, and its marks are the means around their 10% and 90% points. Its count includes its share of the bonds, so a formally empty shell has one too.", "Energies are from the Fermi level, and states are counted down to −12 eV, or −17 for W 5d, Ge 4s and Ge 4p. A shell may have gaps between its marks, so its centre is a mean and needn't be a level. Weight in a distant band can pull a mark far out, and the centre too.", "Densities of states are of both spins, and are converged to about 5%, except beside narrow peaks and in dips. Those at the Fermi level are averaged over about 0.1 eV, so beside a steep edge they take in its tail.", "The rest of the states lies in shells that aren't named, such as most elements' outer s, or in no orbital, as between the atoms. Most metals' empty p shells aren't projected on, so their neighbours' counts and shares take in part of that weight.", "These states are calculated without spin–orbit coupling, which would split W 5d."], "structure": {"cell": {"a": 3.558, "c": 10.671}, "sites": [["W", "1a", 0, 0, 0], ["Ni", "1c", 0.5, 0.5, 0], ["Ni", "2e", 0, 0.5, 0.5], ["Ni", "2h", 0.5, 0.5, 0.3331], ["Ni", "4i", 0, 0.5, 0.1669], ["Ge", "2g", 0, 0, 0.3395]], "relaxed_in": "r²SCAN", "starting_structure": "a calculated one from the Alexandria database"}, "values": {"filled_shells": {"W 5d": {"electrons_per_atom": 5.0, "centre_eV": -4.24, "lower_mark_eV": -6.1, "upper_mark_eV": -1.4}, "Ni 3d": {"electrons_per_atom": 8.9, "centre_eV": -2.47, "lower_mark_eV": -4.5, "upper_mark_eV": -1.0}, "Ge 4s": {"electrons_per_atom": 1.5, "centre_eV": -10.17, "lower_mark_eV": -12.0, "upper_mark_eV": -4.3}, "Ge 4p": {"electrons_per_atom": 3.1, "centre_eV": -5.14, "lower_mark_eV": -7.6, "upper_mark_eV": -2.1}}, "states_at_the_fermi_level_per_eV_per_atom": 0.8, "mean_states_per_eV_per_atom_in_ranges_from_the_fermi_level": {"−1.5 to 0 eV": 1.12, "−0.3 to 0 eV": 0.42, "0 to 0.3 eV": 1.1, "0 to 1.5 eV": 0.69}, "shares_at_the_fermi_level_percent": {"Ni 3d": 66, "W 5d": 19, "Ge 4p": 10, "the rest": 5}, "states_at_the_fermi_level_per_eV_per_atom_of_its_element": {"W 5d": 1.82, "Ni 3d": 0.7, "Ge 4s": 0.013, "Ge 4p": 0.48}}, "ground_state": {"method": "r²SCAN", "program": "our DFT code", "energy_above_hull_meV_per_atom": 37, "magnetic_order": "none"}, "notes_on_the_results": {"notes": ["Within 1.5 eV of the Fermi level the density of states, per eV and atom and averaged over about 0.1 eV, is highest (2.67) at the lower end of that range. Within 1.5 eV of the Fermi level it is lowest (0.21) at −0.30 eV."]}, "run_times": {"this_property": ["Our DFT code, r²SCAN single point with density of states (12 atoms, 400 k-points, 1,944-point k-mesh for the density of states): 28 s on 16 vCPUs (AMD EPYC)."]}}